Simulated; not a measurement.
{"reaction": "AlMe2(StBu) → AlMe2(SH) + Me2C=CH2", "what": "Loss of an alkene from StBu in (tert-butanethiolato)dimethylaluminium, in the gas", "ligands": {"Me": "methyl", "StBu": "tert-butanethiolato", "SH": "sulfanyl"}, "about": "Each species is calculated as one uncharged molecule in vacuum, in its lowest form found, whatever its form in a real solid, liquid or vapour. Molecules are chosen to fill series, and some have never been made.", "series": ["Loss of an alkene from StBu in MMe2(StBu), in the gas", "Loss of an alkene from X in AlMe2X, in the gas"], "method": {"program": "The DFT code, in Gaussian basis sets, with all electrons and scalar relativity (X2C).", "structures": "Shapes, conformers and spins were searched with the learned potential OrbMol-v2. The lowest few of each spin were then relaxed in PBE0-D3(BJ), which also gave the harmonic vibrations. That used x2c-TZVPPall on C and H, and the energies' basis on other atoms.", "energies": "Single points on those structures, each with a search for lower electronic states, in x2c-TZVPPall (quadruple zeta from K on) with added diffuse functions, and with no counterpoise correction. Open shells are unrestricted, and so is a singlet where that lowers it. Each species has the spin that is lowest in ωB97M-V, which is the main method. ωB97M(2) is a double hybrid.", "CCSD(T)": "On restricted Hartree–Fock orbitals, in x2c-TZVPPall, plus MP2's change on going to x2c-QZVPPall with added diffuse functions. Hf to Hg instead have cc-pwCVTZ-PP and cc-pwCVQZ-PP, with core potentials. The valence is correlated, with any shells just under it, and the rest is frozen. It isn't extrapolated to a complete basis.", "thermal_terms": "An ideal gas at 1 bar, of rigid rotors with PBE0-D3(BJ)'s unscaled harmonic vibrations. The entropy of modes under about 100 cm⁻¹ is damped by Grimme's formula. Only one conformer counts, so entropies and free energies of floppy molecules are rough. All the methods share these terms, and the spin–orbit shift.", "charges_and_bond_orders": "Intrinsic charges and spin populations come from the DFT code's own form of intrinsic atomic orbitals, and bond orders are Wiberg–Mayer indices in similar orbitals.", "spin_orbit_coupling": "Only degenerate radicals' first-order lowering is counted, from their PBE0 orbitals, or for a free atom from the DFT code's built-in PBE atom."}, "check_against_measurements": "This kind of step is unchecked, as the check had no such case. On 16 measured enthalpies of reductive elimination (of H2, CH4, SiH4 or a halogen, mostly from groups 13 and 14), ωB97M-V is off by a mean of 11 kJ/mol (3.7%), and passes the marks that were set beforehand.", "check_of_the_search": "Of 139 random reactions that were searched again, with 2.5 times the effort and other random starts, 0 of 263 species and 2 of 32 saddles came out over 4 kJ/mol lower. The largest fall in a barrier was 41 kJ/mol (13%). The reaction enthalpies moved by a mean of 0.1 kJ/mol (0.04%). That leaves out 1 whose repeat hadn't ended.", "products_less_reactants": {"enthalpy_at_298_K_kJ_per_mol": {"ωB97M-V": 62.9, "PBE0-D3(BJ)": 71.2, "r²SCAN-D4": 63.4, "ωB97M(2)": 66.4, "CCSD(T)": 63.8}, "agreement": "The 5 values agree on its sign. They span 8 kJ/mol, or 13% of ωB97M-V's.", "its_parts_kJ_per_mol": {"ωB97M-V electronic energy": 78.2, "spin–orbit shift": 0.0, "PBE0-D3(BJ) zero-point energy": -17.8, "heating to 298 K": 2.5}, "PBE0-D3(BJ)_entropy_at_298_K_J_per_mol_K": 190, "ωB97M-V_Gibbs_energy_at_1_bar_kJ_per_mol": {"298 K": 6, "500 K": -34, "700 K": -73}, "D3(BJ)_dispersion's_part_of_PBE0's_value_kJ_per_mol": 18.3}, "barrier": {"path": "One step, in the reactant's spin, in which a hydrogen moves from the alkyl group's second carbon to the ligand's donor atom, whose bond to that group breaks. No other mechanism was searched, and one may be faster.", "search": "It's the lowest found in 24 tries with the learned potential OrbMol-v2, refined in PBE0-D3(BJ). It was followed downhill to both sides in PBE0-D3(BJ) too.", "check_against_measurements": "This kind of step is unchecked, as the check had no such case. A check on 9 measured activation energies (of β-hydride elimination from alkyls of B, Al and Ga, and of the decay of SiH4, Si2H6 and GeH4) missed its marks, as only 5 gave a saddle in PBE0. With ωB97M-V added for such saddles, 9 of the same cases give one, and ωB97M-V is off by a mean of 10 kJ/mol (6.3%), and most on Si2H6, whose saddle lies under its products. Its changes between like molecules are 83% off, and too few are clear for a verdict.", "from_the_separate_reactants_to_the_saddle_without_tunnelling": {"enthalpy_at_298_K_kJ_per_mol": {"ωB97M-V": 235.9, "PBE0-D3(BJ)": 217.6, "r²SCAN-D4": 196.9, "ωB97M(2)": 241.7, "CCSD(T)": 240.5}, "agreement": "The 5 values agree on its sign. They span 45 kJ/mol, or 19% of ωB97M-V's.", "its_parts_kJ_per_mol": {"ωB97M-V electronic energy": 254.0, "spin–orbit shift": 0.0, "PBE0-D3(BJ) zero-point energy": -20.6, "heating to 298 K": 2.5}, "PBE0-D3(BJ)_entropy_at_298_K_J_per_mol_K": 31, "ωB97M-V_Gibbs_energy_at_1_bar_kJ_per_mol": {"298 K": 227, "500 K": 222, "700 K": 218}, "D3(BJ)_dispersion's_part_of_PBE0's_value_kJ_per_mol": 3.8}, "saddle_in_PBE0-D3(BJ)": {"imaginary_wavenumber_cm⁻¹": 918, "breaking": [{"bond": "C–H", "length_Å": 1.213, "order": 0.6}, {"bond": "S–C", "length_Å": 2.876, "order": 0.3}], "forming": [{"bond": "S–H", "length_Å": 1.917, "order": 0.26}], "moving_hydrogen's_intrinsic_charge_e": 0.24, "centre's_intrinsic_charge_e": 0.95, "atoms_Å": "Al 0.000 0.000 0.000; C -0.272 -0.431 -1.900; H 0.660 -0.426 -2.470; H -0.949 0.295 -2.366; H -0.741 -1.411 -2.027; C -1.497 -0.294 1.232; H -1.760 -1.355 1.278; H -2.395 0.233 0.893; H -1.272 0.038 2.248; C 1.608 3.220 -1.839; C 2.478 3.349 -0.655; C 1.960 3.845 0.562; C 3.924 3.088 -0.795; S 1.862 0.853 0.633; H 1.725 4.141 -2.431; H 1.893 2.380 -2.469; H 0.559 3.140 -1.563; H 1.700 2.733 0.971; H 1.004 4.360 0.513; H 2.675 4.257 1.268; H 4.389 4.019 -1.154; H 4.133 2.304 -1.519; H 4.379 2.843 0.163"}}, "rates": {"method": "Transition-state theory for this one path, with no tunnelling or recrossing. It's capped where the step or its reverse would outrun the collisions of hard spheres 5 Å across. It's the forward rate alone, in the high-pressure limit, so a small molecule at a reactor's pressure can be far slower, and a surface far faster. The rates aren't checked against measurements, and an error of 10 kJ/mol changes one 8-fold at 300 °C. The methods share their entropies, whose error can be tenfold too, and isn't in the spread.", "200 °C": {"log10_of_the_rate_per_s": {"ωB97M-V": -11.6, "PBE0-D3(BJ)": -9.6, "r²SCAN-D4": -7.3, "ωB97M(2)": -12.2, "CCSD(T)": -12.1}, "spread_across_methods_in_powers_of_ten": 4.9, "in_ωB97M-V": {"set_by": "the saddle", "ΔH_kJ_per_mol": 236, "log10_of_the_prefactor_of_exp(−ΔH/RT)_per_s": 14.5}}, "300 °C": {"log10_of_the_rate_per_s": {"ωB97M-V": -7.0, "PBE0-D3(BJ)": -5.3, "r²SCAN-D4": -3.5, "ωB97M(2)": -7.5, "CCSD(T)": -7.4}, "spread_across_methods_in_powers_of_ten": 4.1, "in_ωB97M-V": {"set_by": "the saddle", "ΔH_kJ_per_mol": 236, "log10_of_the_prefactor_of_exp(−ΔH/RT)_per_s": 14.5}}, "400 °C": {"log10_of_the_rate_per_s": {"ωB97M-V": -3.8, "PBE0-D3(BJ)": -2.4, "r²SCAN-D4": -0.8, "ωB97M(2)": -4.2, "CCSD(T)": -4.2}, "spread_across_methods_in_powers_of_ten": 3.5, "in_ωB97M-V": {"set_by": "the saddle", "ΔH_kJ_per_mol": 236, "log10_of_the_prefactor_of_exp(−ΔH/RT)_per_s": 14.5}}}, "species": [{"species": "AlMe2(StBu)", "name": "(tert-butanethiolato)dimethylaluminium", "formula": "C6H15AlS", "spin": "singlet", "starts_relaxed": {"by the learned potential": 32, "by DFT, until clearly higher": 1}, "in_PBE0-D3(BJ)": {"bonds_to_the_centre": [{"ligand": "Me", "count": 2, "distances_Å": {"Al–C": 1.955}, "bond_order": 0.83, "relaxed_force_constant_N_per_m": 225, "ligand's_intrinsic_charge_e": -0.38}, {"ligand": "StBu", "count": 1, "distances_Å": {"Al–S": 2.186}, "bond_order": 1.09, "relaxed_force_constant_N_per_m": 210, "ligand's_intrinsic_charge_e": -0.24}], "angles_degrees": {"C–Al–C": [121], "C–Al–S": [113, 126]}, "centre's_charge_e": {"intrinsic": 0.98, "Bader": 2.27}, "dipole_moment_D": 1.72, "highest_filled_level_eV": -6.83, "orbital_gap_eV": 6.38, "zero_point_energy_kJ_per_mol": 512.3, "entropy_at_298_K_J_per_mol_K": 463, "strongest_harmonic_infrared_bands_[cm⁻¹,km/mol]": [[713, 85], [744, 195], [1188, 59], [3045, 52], [3118, 61]], "atoms_Å": "Al 0.000 0.000 0.000; C 0.273 -0.492 -1.872; H 1.164 -0.075 -2.342; H -0.588 -0.165 -2.465; H 0.320 -1.581 -1.965; C -1.120 -1.080 1.176; H -0.676 -2.068 1.334; H -2.109 -1.248 0.739; H -1.258 -0.619 2.155; C 1.074 3.125 -1.417; C 1.887 2.709 -0.201; C 2.345 3.946 0.562; C 3.093 1.878 -0.607; S 0.831 1.762 0.992; H 1.688 3.744 -2.078; H 0.736 2.259 -1.988; H 0.199 3.704 -1.120; H 1.494 4.552 0.876; H 2.985 4.557 -0.081; H 2.915 3.671 1.451; H 3.748 2.467 -1.258; H 2.796 0.982 -1.153; H 3.666 1.570 0.268"}}, {"species": "AlMe2(SH)", "name": "dimethyl(sulfanyl)aluminium", "formula": "C2H7AlS", "spin": "singlet", "starts_relaxed": {"by the learned potential": 24, "by DFT, until clearly higher": 1}, "in_PBE0-D3(BJ)": {"bonds_to_the_centre": [{"ligand": "Me", "count": 2, "distances_Å": {"Al–C": 1.949}, "bond_order": 0.83, "relaxed_force_constant_N_per_m": 232, "ligand's_intrinsic_charge_e": -0.37}, {"ligand": "SH", "count": 1, "distances_Å": {"Al–S": 2.196}, "bond_order": 1.06, "relaxed_force_constant_N_per_m": 208, "ligand's_intrinsic_charge_e": -0.29}], "angles_degrees": {"C–Al–C": [125], "C–Al–S": [116, 119]}, "centre's_charge_e": {"intrinsic": 1.04, "Bader": 2.28}, "dipole_moment_D": 1.69, "highest_filled_level_eV": -7.48, "orbital_gap_eV": 6.91, "zero_point_energy_kJ_per_mol": 211.3, "entropy_at_298_K_J_per_mol_K": 364, "strongest_harmonic_infrared_bands_[cm⁻¹,km/mol]": [[607, 31], [681, 49], [735, 96], [748, 148], [1220, 48]], "atoms_Å": "Al 0.000 0.000 0.000; C 0.366 -0.721 -1.773; H -0.498 -1.250 -2.184; H 1.189 -1.442 -1.726; H 0.660 0.054 -2.484; C -1.281 -0.750 1.259; H -1.447 -0.103 2.123; H -2.247 -0.932 0.781; H -0.929 -1.716 1.634; S 1.122 1.757 0.691; H 1.832 1.876 -0.442"}}, {"species": "Me2C=CH2", "name": "isobutene", "formula": "C4H8", "smiles": "C=C(C)C", "spin": "singlet"}], "run_times": ["search over shapes, conformers and spins, with the learned potential OrbMol-v2, 3 runs (11 to 23 atoms): 18 to 127 s each on 4 vCPUs (AMD EPYC, Intel Xeon).", "PBE0-D3(BJ) relaxations and vibrations, in the DFT code (23 atoms): 164 s on 8 vCPUs (AMD EPYC).", "single points in four functionals, with PBE0's charges and bond orders, in the DFT code, 2 runs (23 atoms): 155 to 305 s each on 8 vCPUs (AMD EPYC).", "PBE0-D3(BJ) relaxations and vibrations, in the DFT code, 2 runs (11 to 12 atoms): 16 to 56 s each on 4 vCPUs (AMD EPYC).", "single points in four functionals, with PBE0's charges and bond orders, in the DFT code, 2 runs (11 to 12 atoms): 43 to 53 s each on 4 vCPUs (AMD EPYC).", "CCSD(T) in a triple-zeta basis, and MP2 in a quadruple-zeta one, in the DFT code, 2 runs (23 atoms): 311 to 329 s each on 32 vCPUs (AMD EPYC).", "CCSD(T) in a triple-zeta basis, and MP2 in a quadruple-zeta one, in the DFT code, 2 runs (11 to 12 atoms): 16 to 29 s each on 8 vCPUs (AMD EPYC).", "search for the saddle point, with the learned potential OrbMol-v2 (23 atoms): 367 s on 4 vCPUs (AMD EPYC).", "PBE0-D3(BJ) saddle search and vibrations, in the DFT code (23 atoms): 423 s on 8 vCPUs (AMD EPYC)."]}